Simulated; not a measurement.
{"formula": "LiLa(CO3)2", "space_group": "C2/c", "property": "relaxed structure and formation energy", "method": {"name": "r²SCAN", "program": "dft", "known_error": "On oxides and halides in our tests, it missed measured formation enthalpies by 0.07 eV per atom and volumes by 1% on average. Its competing phases and elements may have used one too. Put on one zero, their energies agreed within 0.13 meV per atom in nine of ten, but about one magnetic run in fifty ended in another state."}, "notes": ["A learned potential took the relaxation's first steps, and DFT finished it. No distortion of lower symmetry was looked for, except any that an order of spins or orbitals brings, so the crystal may be unstable against one.", "The hull is built from a list of measured and predicted phases of these elements, in the same method. Most of those were relaxed by a learned potential and then loosely by DFT, which in a few left the potential's cell as it was.", "A label such as O1 counts that element's sites, in the structure's order.", "Our list of phases has no other structure of this formula, so none was compared.", "The gap in r²SCAN is typically 20 to 30% too narrow, by our tests."], "structure": {"cell": {"a": 10.175, "b": 7.874, "c": 6.884, "beta": 124.78}, "sites": [["Li", "4e", 0, 0.2475, 0.25], ["La", "4e", 0, 0.8053, 0.25], ["C", "8f", 0.2321, 0.4425, 0.6273], ["O", "8f", 0.1211, 0.0852, 0.1961], ["O", "8f", 0.1237, 0.3308, 0.5592], ["O", "8f", 0.2029, 0.4147, 0.0211]], "relaxed_in": "r²SCAN", "before_relaxation": {"source": "a calculated one from the Materials Project", "space_group": "C2/c", "cell": {"a": 10.162, "b": 7.874, "c": 6.845, "beta": 124.69}, "sites": [["Li", "4e", 0, 0.2451, 0.25], ["La", "4e", 0, 0.8055, 0.25], ["C", "8f", 0.2317, 0.4424, 0.627], ["O", "8f", 0.1209, 0.0856, 0.1954], ["O", "8f", 0.1229, 0.3302, 0.558], ["O", "8f", 0.2025, 0.4139, 0.0209]]}}, "values": {"formation_energy_eV_per_atom": -2.344, "energy_above_hull_meV_per_atom": 0, "cohesive_energy_eV_per_atom": 6.12, "band_gap_eV": 5.04, "gap_is_direct": false, "least_direct_gap_eV": 5.07, "density_g_per_cm3": 3.9, "volume_Å3_per_atom": 11.32, "magnetic_order": "none", "dimensions_of_bonding": 3, "is_polar": false, "nearest_neighbours_Å": {"C–O": 1.27, "Li–O": 1.87, "La–O": 2.52}, "neighbours": {"Li": "4 O (2 at 1.87 and 2 at 1.95 Å) [LiO₄, with angles of 96, 98, 111 and 139°]", "La": "10 O at 2.52 to 2.72 Å", "C": "3 O (1 at 1.27, 1 at 1.28 and 1 at 1.30 Å)", "O1": "1 C at 1.30 Å, 1 Li at 1.95 Å and 2 La at 2.65 and 2.72 Å", "O2": "1 C at 1.27 Å, 1 Li at 1.87 Å and 1 La at 2.52 Å", "O3": "1 C at 1.28 Å and 2 La at 2.52 and 2.63 Å"}, "shortest_distances_of_other_pairs_Å": {"Li–La": 3.47}, "lowest_mixture_of_other_formulas": [{"formula": "La2(CO3)3", "space_group": "I2_13", "share_of_atoms": 0.7, "formation_energy_eV_per_atom": -2.454, "structure_is_from": "our own calculations"}, {"formula": "Li2CO3", "space_group": "C2/c", "share_of_atoms": 0.3, "formation_energy_eV_per_atom": -2.024, "structure_is_from": "the Materials Project"}], "energy_above_that_mixture_meV_per_atom": -20}, "notes_on_the_results": {"notes": ["Through its 4 O, Li shares edges with 3 La, and corners with 4 C. Through its 10 O, La shares edges with 3 Li, 4 La and 2 C, and corners with 6 C. Through its 3 O, C shares an edge with 1 La, and corners with 2 Li and 3 La.", "The formation energy is relative to bcc Li, double hcp La, graphite and O₂ molecules.", "The relaxed crystal is itself among the listed phases, one from the Materials Project, and the Materials Project or the COD lists a sample in its space group.", "No moments survive from a start with parallel spins.", "The band gap is indirect, from a point near k = (0, 0.66, 0) to the zone-boundary point k = (1, 0, 0). At their nearest, the two edges' k-points lie 0.27 Å⁻¹ apart. The least direct gap lies at a point near k = (0, 0.81, 0). Here k is in the reciprocal axes of the conventional cell."]}, "run_times": {"relaxation_and_ground_state": ["r²SCAN single point (20 atoms, 48 k-points, spin-polarised): 11 s on 4 vCPUs (AMD EPYC).", "r²SCAN single point (20 atoms, 180 k-points): 8 s on 16 vCPUs (AMD EPYC).", "r²SCAN relaxation (20 atoms, 48 k-points, 6 steps): 6 s on 16 vCPUs (AMD EPYC).", "r²SCAN single point with band energies (20 atoms, 48 k-points, bands at 99 k-points): 9 s on 16 vCPUs (AMD EPYC).", "r²SCAN single point with band energies, 2 runs (20 atoms, 48 k-points): 9 s (bands at 8 k-points) and 12 s (bands at 15 k-points) on 4 vCPUs (AMD EPYC).", "Together these used 8.3 vCPU-minutes."]}}